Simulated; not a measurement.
{"formula": "SrMn2B6", "space_group": "Immm", "property": "relaxed structure and formation energy", "method": {"name": "r²SCAN", "program": "dft", "known_error": "On magnetic metals in our tests, it missed measured formation enthalpies by 0.08 eV per atom and volumes by 2% on average. Its competing phases and elements may have used any of our builds. Put on one zero, their energies agreed within 0.13 meV per atom in nine of ten, but about one magnetic run in fifty ended in another state."}, "notes": ["A learned potential took the relaxation's first steps, and DFT finished it. No distortion of lower symmetry was looked for, except any that an order of spins or orbitals brings, so the crystal may be unstable against one.", "The hull is built from a list of measured and predicted phases of these elements, in the same method. Most of those were relaxed by a learned potential and then loosely by DFT, which in a few left the potential's cell as it was.", "In our tests the cohesive energies of 22 transition metals missed by 0.4 eV per atom on average, and a compound carries its elements' errors in proportion.", "The states at the Fermi level are averaged over about 0.1 eV.", "A label such as B1 counts that element's sites, in the structure's order.", "Our list of phases has no other structure of this formula, so none was compared.", "r²SCAN can give a metal moments that are too large, or that the real one lacks, and can choose the wrong order."], "structure": {"cell": {"a": 3.095, "b": 6.717, "c": 8.337}, "sites": [["Sr", "2a", 0, 0, 0], ["Mn", "4j", 0.5, 0, 0.3418], ["B", "4h", 0, 0.1326, 0.5], ["B", "8l", 0, 0.2292, 0.3009]], "relaxed_in": "r²SCAN", "before_relaxation": {"source": "a calculated one from the Open Quantum Materials Database", "space_group": "Immm", "cell": {"a": 3.092, "b": 6.546, "c": 8.327}, "sites": [["Sr", "2a", 0, 0, 0], ["Mn", "4j", 0.5, 0, 0.344], ["B", "4h", 0, 0.134, 0.5], ["B", "8l", 0, 0.2321, 0.3014]]}}, "values": {"formation_energy_eV_per_atom": -0.399, "energy_above_hull_meV_per_atom": 83, "cohesive_energy_eV_per_atom": 5.44, "band_gap_eV": 0.0, "states_at_fermi_level_per_eV_per_atom": 0.19, "unenhanced_sommerfeld_coefficient_mJ_per_K2_per_mol_of_atoms": 0.46, "density_g_per_cm3": 5.03, "volume_Å3_per_atom": 9.63, "magnetic_order": "antiferromagnetic", "kind_of_order_is_decided_in_this_method": true, "net_moment_μB_per_formula_unit": 0.0, "dimensions_of_bonding": 3, "is_polar": false, "nearest_neighbours_Å": {"B–B": 1.78, "Mn–B": 2.17, "Sr–B": 2.91}, "neighbours": {"Sr": "16 B (12 at 2.91 and 4 at 2.94 Å), 2 Sr at 3.10 Å and 4 Mn at 3.24 Å", "Mn": "10 B (2 at 2.17, 4 at 2.21 and 4 at 2.22 Å), 1 Mn at 2.64 Å and 2 Sr at 3.24 Å [2 more Mn at 3.10 Å]", "B1": "3 B at 1.78 Å, 4 Mn at 2.22 Å and 2 Sr at 2.91 Å", "B2": "3 B (1 at 1.78 and 2 at 1.79 Å), 3 Mn (1 at 2.17 and 2 at 2.21 Å) and 3 Sr (2 at 2.91 and 1 at 2.94 Å)"}, "lowest_mixture_of_other_formulas": [{"formula": "SrB6", "space_group": "Pm-3m", "share_of_atoms": 0.518, "formation_energy_eV_per_atom": -0.527, "structure_is_from": "the Materials Project"}, {"formula": "MnB", "space_group": "Pnma", "share_of_atoms": 0.444, "formation_energy_eV_per_atom": -0.468, "structure_is_from": "the Materials Project"}, {"formula": "Sr", "share_of_atoms": 0.037}], "energy_above_that_mixture_meV_per_atom": 83}, "notes_on_the_results": {"notes": ["The formation energy is relative to fcc Sr (ferromagnetic in r²SCAN, unlike the real metal; the moments lower that metal by about 8 meV per Sr atom), antiferromagnetic δ-Mn (lower in r²SCAN than its usual form) and α-rhombohedral B.", "Its electrons could fill whole bands, but these overlap the next by at least 1.40 eV."]}, "run_times": {"relaxation_and_ground_state": ["The learned potential PET-OMat, first guess at the structure, which DFT may not use (9 atoms): 7 s on 4 vCPUs (Intel Xeon).", "r²SCAN single point, 8 runs (9 atoms): from 7 s (135 k-points, spin-polarised) to 24 s (640 k-points, spin-polarised, light settings) on 4 vCPUs, summing to 1.7 min.", "r²SCAN single point, 13 runs (spin-polarised): from 8 s (18 atoms, 288 k-points, light settings) to 28 s (18 atoms, 520 k-points) on 16 vCPUs (Intel Xeon), summing to 3.2 min.", "r²SCAN relaxation, 3 runs (spin-polarised): from 13 s (9 atoms, 432 k-points, 6 steps) to 22 s (18 atoms, 216 k-points, 5 steps) on 16 vCPUs (Intel Xeon), summing to 52 s.", "r²SCAN single point with band energies (18 atoms, 520 k-points, bands at 244 k-points, spin-polarised): 21 s on 16 vCPUs (Intel Xeon).", "Together these used 78 vCPU-minutes."]}}